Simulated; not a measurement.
{"formula": "SrSc2Pt2", "space_group": "I4/mmm", "property": "orbital make-up of the electronic states", "method": {"name": "r²SCAN, with Löwdin's projections of the states", "program": "our DFT code", "known_error": "In our tests on 61 crystals, our DFT code and VASP agreed within 0.05 eV on a centre and 1 point on a share nine times in ten, but another choice of orbitals often changes a share by 10 to 60% of itself, and typically moves a centre by 0.1 eV, or by 0.3 for an early metal's d and 0.7 for a metal's p."}, "notes": ["Our DFT code projects the states on free atoms' orbitals, made orthogonal by Löwdin's method, and our own script averages over energy, so counts and shares are approximate.", "A shell's centre is the mean energy of the middle 80% of its filled states, over all its element's atoms, and its marks are the means around their 10% and 90% points. Its count includes its share of the bonds, so a formally empty shell has one too.", "Energies are from the Fermi level, and states are counted down to −12 eV, or −17 for Sc 3d. A shell may have gaps between its marks, so its centre is a mean and needn't be a level. Weight in a distant band can pull a mark far out, and the centre too.", "Densities of states are of both spins, and are converged to about 5%, except beside narrow peaks and in dips. Those at the Fermi level are averaged over about 0.1 eV, so beside a steep edge they take in its tail.", "The rest of the states lies in shells that aren't named, such as most elements' outer s, or in no orbital, as between the atoms. Most metals' empty p shells aren't projected on, so their neighbours' counts and shares take in part of that weight.", "The empty d shell of Sr is projected on for the shares, and not for the counts.", "The d shells of Sr and Sc are wide enough to take in part of the neighbours' states, so their weight in the filled states and at the Fermi level can be too high.", "These states are calculated without spin–orbit coupling, which would split Pt 5d."], "values": {"filled_shells": {"Sc 3d": {"electrons_per_atom": 1.8, "centre_eV": -2.42, "lower_mark_eV": -4.3, "upper_mark_eV": -0.3}, "Pt 5d": {"electrons_per_atom": 9.1, "centre_eV": -3.83, "lower_mark_eV": -4.5, "upper_mark_eV": -3.0}}, "states_at_the_fermi_level_per_eV_per_atom": 0.56, "mean_states_per_eV_per_atom_in_ranges_from_the_fermi_level": {"−1.5 to 0 eV": 0.43, "−0.3 to 0 eV": 0.42, "0 to 0.3 eV": 1.02, "0 to 1.5 eV": 1.07}, "shares_at_the_fermi_level_percent": {"Sc 3d": 51, "Sr 4d": 13, "Pt 5d": 6, "the rest": 29}, "states_at_the_fermi_level_per_eV_per_atom_of_its_element": {"Sr 4d": 0.37, "Sc 3d": 0.72, "Pt 5d": 0.087}}, "structure": {"cell": {"a": 4.475, "c": 11.643}, "sites": [["Sr", "2a", 0, 0, 0], ["Sc", "4d", 0, 0.5, 0.25], ["Pt", "4e", 0, 0, 0.3825]], "relaxed_in": "r²SCAN", "starting_structure": "a calculated one from the Open Quantum Materials Database"}, "ground_state": {"method": "r²SCAN", "program": "our DFT code", "energy_above_hull_meV_per_atom": 0, "magnetic_order": "none"}, "notes_on_the_results": {"notes": ["Within 1.5 eV of the Fermi level the density of states, per eV and atom and averaged over about 0.1 eV, is highest (1.84) at +1.40 eV. Within 1.5 eV of the Fermi level it is lowest (0.31) at −0.95 eV."]}, "run_times": {"this_property": ["Our DFT code, r²SCAN single point with density of states, 2 runs (5 atoms, 9×9×9 k-mesh, 16×16×16 k-mesh for the density of states): 12 to 13 s each on 16 vCPUs (AMD EPYC).", "Of these, the runs added for the analysis of the shells (methods run: r²SCAN) used 3.2 vCPU-minutes.", "Of these, the runs added for the analysis of the Fermi level (methods run: r²SCAN) used 3.5 vCPU-minutes.", "A calculation may also rest on runs that weren't added for it."]}}